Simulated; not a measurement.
{"formula": "RbBa2PtO4", "space_group": "I4/mmm", "property": "magnetic ground state among collinear orders", "method": {"name": "r²SCAN", "program": "dft", "known_error": "On insulators without a U in our tests, it told rightly whether a magnet has a net moment or is an antiferromagnet in 124 of 135, missed measured ordered moments by 0.4 μB on average, and gave an order to 9 of 22 that really have none. Its competing phases and elements may have used any of our builds. Put on one zero, their energies agreed within 0.13 meV per atom in nine of ten, but about one magnetic run in fifty ended in another state."}, "notes": ["The moments are spins alone, and a site's is that within a sphere whose radius is about 0.4 of its atom's shortest bond.", "The values with spin–orbit coupling rest on a further run, with no atom moved and the spins started along c. All the others leave it out.", "The magnetic orders were compared without spin–orbit coupling, which is strong on Pt, and can change which is lowest."], "caution": "Some of these results are doubtful; see the notes after them.", "values": {"magnetic_order": "antiferromagnetic", "kind_of_order_is_decided_in_this_method": true, "net_moment_μB_per_formula_unit": 0.0, "site_moments_μB": {"Pt": [0.41, -0.41], "O": [0.08, -0.08]}, "with_spin_orbit": {"sizes_of_spin_moments_μB": {"Pt": 0.25}}, "without_it_on_the_same_k_points": {"sizes_of_spin_moments_μB": {"Pt": 0.41}}, "list_of_orders": [{"order": "the ground state's order (spins opposed in all of the Pt–Pt pairs at 5.77 Å, none at 6.41 Å and none at 7.13 Å)", "energy_meV_per_magnetic_atom": -8.3}, {"order": "spins opposed in half of the Pt–Pt pairs at 5.77 Å, all at 6.41 Å and all at 7.13 Å", "energy_meV_per_magnetic_atom": -6.2}, {"order": "spins opposed in half of the Pt–Pt pairs at 5.77 Å, half at 6.41 Å and all at 7.13 Å", "energy_meV_per_magnetic_atom": -5.7}, {"order": "spins opposed in half of the Pt–Pt pairs at 5.77 Å, all at 6.41 Å and none at 7.13 Å", "energy_meV_per_magnetic_atom": -5.4}, {"order": "parallel spins", "energy_meV_per_magnetic_atom": 0}]}, "structure": {"cell": {"a": 6.409, "c": 7.131}, "sites": [["Rb", "2a", 0, 0, 0], ["Ba", "4d", 0, 0.5, 0.25], ["Pt", "2b", 0, 0, 0.5], ["O", "8h", 0.2826, 0.2826, 0]], "relaxed_in": "r²SCAN", "starting_structure": "a calculated one from the Alexandria database"}, "ground_state": {"method": "r²SCAN", "program": "dft", "energy_above_hull_meV_per_atom": 41}, "notes_on_the_results": {"notes": ["By their coarse meshes of k-points, the list's energies can be several meV off.", "Spins are opposed in all of the Pt–Pt pairs at 5.77 Å and in none at 6.41 Å. The spins form alternating (001) layers, 3.6 Å apart.", "This is the lowest state found from nine collinear starts. The list's distances and energies, per Pt, are from rougher runs with fewer k-points, on the structure relaxed from parallel spins. With the full k-points, and relaxed only where that promised a gain, this state lies 8.7 meV per Pt below parallel spins. Relaxing this order promised next to no gain, so its structure is the one to which the parallel start relaxed. The list leaves out further states, from −5.2 up. In the list, the state at 0 is a metal.", "Without a U, the gap in r²SCAN of a compound with moments on an open d shell can be several times too narrow."]}}